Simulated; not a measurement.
{"material": "amorphous TeO₂", "defect": "Al in place of Te", "method": "These results are calculated by density functional theory, in the hybrid HSE06 unless a key names another functional. The film is modelled by 6 periodic cells, with no surface, which were chosen from 8 for a low energy and a wide gap. First the learned potential PET-MAD-S 1.6 quenched them from the melt at about 50 K/ps, with springs to keep hot anions from pairing. r²SCAN then aged each by keeping whichever of over 100 local disturbances lowered it, and r²SCAN+rVV10 relaxed it to zero stress. Plain r²SCAN then relaxed its atoms once more. Each site is a random Te atom of a cell. The film only relaxes about the defect, and isn't melted or annealed with it, so an impurity that was there during growth may be bonded otherwise. Our plane-wave PAW DFT code relaxed each charge at fixed volume and spin, first in r²SCAN (500 eV) from distorted starts and from the neighbouring charges' structures, and then in HSE06 (450 eV) from the best of those, at Γ. Spin–orbit coupling and zero-point motion are left out. Charged cells have Kumagai and Oba's correction, and vertical levels that of Gake et al., both in our own code, with the film's dielectric constants from perturbation theory in r²SCAN, at Γ in one to three of its cells.", "known_error": "In our tests, mostly on vacancies, H and main-group guests in oxides and nitrides, a site's thermodynamic level in HSE06 moved by 0.05 eV in VASP at the same structures (root mean square), by 0.2 in a cell four times as large, and by 0.2 with 60% more starts, which moved a mean of six sites by 0.1. Most hardly moved, and a few by 1 eV or more. Those starts moved HSE06's vertical levels by 0.4 eV, and formation energies in both HSE06 and r²SCAN by 0.2, apart from two sites in Si₃N₄. Where we compared them, HSE06's gaps of such cells lay from about 1.5 eV under measured ones (SiO₂ and AlN) to about 1 over (Nb₂O₅), so whether a level near an edge is in a real film's gap isn't settled.", "check_against_measurements": "In HSE06, eleven vertical levels in amorphous oxides were 0.9 eV from measured absorption, photoemission and detrapping energies (root mean square), which misses our bar of 0.6, though an absorption also has the attraction that these leave out. The error in a change was 1.2 eV, against 2.1 for predicting none. HSE06's thermodynamic levels in two silicate glasses failed against redox potentials in melts: under 80% of pairs were in order, and changes were worse than predicting none. A melt compensates each charge and these cells don't, and the errors follow the defect's charge, by about 1 eV for each unit.", "definitions": "A level is the Fermi level at which two relaxed charges are equal in energy, whatever barrier lies between them. A vertical level keeps the atoms of its first charge, and has no attraction between electron and hole. Each method's edges are its own highest filled and lowest empty levels of the same cell with nothing added. They can be tail states, and they and the film's own traps can lie on the miscoordinated atoms that a fast quench leaves. U is the level at which a charge gains an electron less that at which it loses one. It is given only at sites where every carrier is on or beside the defect, and the spin on the Al changes in both steps with no bond between anions made or broken, so its mean needn't be the difference of the mean levels. A carrier counts as spread if under about half of it lies in a sphere of 15 atoms' volume. So small a cell can't hold a shallow, hydrogen-like state. A state with no unpaired electron is spin-restricted. Each method has its own state of each charge, which is the lowest that it found, except that one with a spread carrier has to be 0.7 eV lower to count, and one with a carrier trapped elsewhere 0.5 eV. Charges that weren't tried can be lower, as the film itself can trap further carriers. A bond is any contact within 0.45 Å of the covalent radii's sum that no third atom bridges at over 80°. Formation energies have the Fermi level at the method's own valence edge, and exchange atoms with fcc Al and trigonal Te. They leave out what the glass itself gained, where undoing the defect shows a gain. If the Al held all the change, its formal valence would be the charge plus 4. An atom's spin or share is that in its Voronoi cell.", "charges_tried": ["0", "−1"], "site": "4 of 6", "place_angstrom": [9.97, 0.86, 2.95], "bonds_of_the_Te_that_was_there_in_r2scan": "O at 1.89, O at 1.90, O at 1.95, O at 2.47 Å", "the_host_cells_atoms_by_number_of_bonds_in_r2scan": {"O": {"1": 3, "2": 59, "3": 6}, "Te": {"3": 8, "4": 15, "5": 11}}, "structure_before_relaxing_made_from_the_r2scan_host": {"lattice_angstrom": [[12.537, -0.058, 0.458], [-0.056, 11.544, 0.26], [0.458, 0.265, 11.559]], "positions_angstrom": {"O1": [10.78, 6.25, 7.0], "O2": [3.38, 7.62, 10.24], "O3": [12.35, 3.47, 6.59], "O4": [8.45, 5.75, 5.36], "O5": [10.99, 3.39, 11.59], "O6": [0.16, 9.71, 6.45], "O7": [2.92, 10.2, 11.82], "O8": [7.01, 1.0, 10.24], "O9": [11.35, 1.76, 4.79], "O10": [3.28, 4.28, 3.96], "O11": [6.28, 2.68, 6.14], "O12": [9.64, 2.76, 2.69], "O13": [7.9, 2.53, 0.79], "O14": [8.27, 0.73, 6.98], "O15": [9.73, 3.59, 6.33], "O16": [2.31, -0.44, 7.22], "O17": [4.28, 2.74, 9.45], "O18": [11.48, 2.67, 8.94], "O19": [4.43, 6.4, 12.42], "O20": [1.34, 10.95, 2.54], "O21": [1.52, 6.46, 3.62], "O22": [1.85, 5.16, 6.07], "O23": [5.46, 1.57, 0.75], "O24": [4.84, 11.61, 3.21], "O25": [7.72, 4.66, 2.72], "O26": [6.37, 2.29, 3.36], "O27": [4.58, 11.33, 9.63], "O28": [5.67, 8.5, 7.51], "O29": [2.14, 4.3, 10.76], "O30": [10.29, 7.3, 3.62], "O31": [10.35, 7.36, 0.86], "O32": [10.05, 8.6, 7.93], "O33": [11.82, 0.86, 2.49], "O34": [3.6, 8.21, 2.86], "O35": [6.98, 10.05, 10.44], "O36": [2.9, 8.18, 7.57], "O37": [4.67, 8.63, 0.32], "O38": [9.63, 0.25, 1.19], "O39": [6.56, 9.25, 3.88], "O40": [3.01, 2.3, 0.75], "O41": [5.58, 5.67, 7.06], "O42": [5.93, 11.35, 5.8], "O43": [8.91, 8.07, 10.22], "O44": [6.93, 10.94, 1.59], "O45": [7.34, 8.33, 0.96], "O46": [5.19, 3.94, 1.49], "O47": [10.16, 10.73, 6.66], "O48": [1.02, 9.2, 9.26], "O49": [8.82, 2.9, 9.76], "O50": [11.47, 10.47, 4.43], "O51": [7.74, 7.01, 8.02], "O52": [1.34, 2.24, 2.89], "O53": [12.22, 9.39, 1.2], "O54": [3.96, 9.32, 5.34], "O55": [3.1, 5.12, 8.42], "O56": [9.08, 9.53, 2.62], "O57": [1.91, 1.06, 9.57], "O58": [4.04, 6.66, 5.15], "O59": [2.25, 2.69, 7.28], "O60": [9.95, 11.22, 9.35], "O61": [6.67, 5.86, 0.29], "O62": [8.89, 8.91, 5.25], "O63": [5.78, 4.79, 4.5], "O64": [1.53, 4.6, 1.81], "O65": [11.48, 7.15, 9.66], "O66": [12.71, 0.88, 6.87], "O67": [0.73, 7.44, 10.99], "O68": [10.93, 4.95, 2.21], "Te69": [3.86, 4.52, 10.01], "Te70": [11.04, 2.03, 6.73], "Te71": [0.45, 0.61, 3.63], "Te72": [7.11, 2.78, 10.92], "Te73": [6.55, 11.16, 3.78], "Te74": [8.9, 10.4, 8.1], "Te75": [4.1, 9.6, 7.18], "Te76": [10.44, 2.04, 10.33], "Te77": [5.58, 5.74, 1.83], "Te78": [5.58, 11.17, 11.2], "Te79": [6.41, 1.03, 6.96], "Te80": [11.49, 6.75, 2.25], "Te81": [1.1, 4.16, 7.5], "Te82": [0.91, 10.87, 0.69], "Te83": [8.3, 8.12, 3.68], "Te84": [2.99, 7.88, 0.73], "Te85": [4.61, 2.18, 2.3], "Te86": [9.21, 4.03, 1.27], "Te87": [3.28, 1.3, 8.41], "Te88": [4.22, 4.83, 5.76], "Te89": [11.85, 8.58, 10.97], "Te90": [7.32, 3.64, 4.33], "Te91": [8.41, 10.08, 0.89], "Te92": [2.71, 7.94, 4.46], "Te93": [1.26, 2.94, 0.89], "Te94": [0.41, 11.0, 7.84], "Te95": [10.24, 5.22, 5.53], "Te96": [9.75, 6.88, 8.78], "Te97": [1.85, 7.46, 9.15], "Te98": [1.41, 4.57, 3.79], "Te99": [6.65, 7.13, 6.54], "Te100": [11.05, 9.24, 5.81], "Te101": [7.05, 8.03, 10.84], "Al102": [9.97, 0.86, 2.95]}}, "gap_in_hse06_ev": 3.91, "gap_in_r2scan_ev": 3.1, "levels": [{"charges": "0/−1", "above_valence_edge_in_hse06_ev": 0.82, "below_conduction_edge_in_hse06_ev": 3.08, "above_valence_edge_in_r2scan_ev": 0.42, "notes_on_hse06": ["Here a carrier lies mainly on the film's atoms beyond the defect's first neighbours at charge 0, in a trap that the film has anyway or that the defect made."]}], "states_in_hse06": [{"charge": "0", "unpaired_electrons": 1, "carriers": "some trapped elsewhere in the film", "lowest_of_the_charges_tried_at_fermi_levels": "below 0.82 eV", "formation_energy_in_r2scan_ev": -4.34, "bonds_of_the_added_Al": "O at 1.73, O at 1.74, O at 1.75, O at 1.76 Å", "atoms_with_most_spin": [{"atom": "Te90", "spin": 0.27, "from_the_added_atom_angstrom": 3.3, "bonds": "O at 1.88, O at 1.91, O at 1.94, O at 2.04, O at 2.13 Å"}, {"atom": "O25", "spin": 0.18, "from_the_added_atom_angstrom": 3.3, "bonds": "Te at 1.94, Te at 2.13 Å"}, {"atom": "O11", "spin": 0.14, "from_the_added_atom_angstrom": 4.5, "bonds": "Te at 1.92, Te at 2.04 Å"}, {"atom": "O63", "spin": 0.11, "from_the_added_atom_angstrom": 5.3, "bonds": "Te at 1.88, Te at 2.13 Å"}], "other_minima": [{"uncorrected_energy_over_this_in_hse06_ev": 0.18, "unpaired_electrons": 1}], "unpaired_electrons_tried_in_either_method": [1], "starts": {"HSE06": 3, "r²SCAN": 13}, "largest_force_ev_per_angstrom": 0.017, "relaxed_positions_of_atoms_that_moved_over_0.15_angstrom": {"O1": [10.89, 5.98, 7.25], "O2": [3.38, 7.92, 10.23], "O3": [12.13, 3.49, 6.58], "O4": [8.48, 6.07, 5.69], "O5": [10.95, 4.03, 11.19], "O6": [0.22, 9.71, 6.3], "O7": [3.04, 10.48, 11.48], "O8": [7.32, 1.07, 10.29], "O9": [11.19, 1.95, 4.79], "O11": [6.4, 2.2, 5.74], "O12": [10.46, 3.1, 2.2], "O13": [8.16, 2.61, 0.67], "O14": [8.15, 0.47, 7.2], "O15": [9.51, 3.61, 6.27], "O16": [2.18, -0.15, 7.13], "O17": [4.01, 2.9, 9.22], "O19": [4.19, 6.55, 12.37], "O20": [0.9, 10.56, 2.11], "O22": [1.64, 5.15, 6.17], "O23": [5.42, 1.73, 0.54], "O24": [4.8, 11.62, 2.89], "O25": [8.22, 4.43, 3.03], "O26": [6.29, 2.29, 3.02], "O27": [5.27, 11.25, 9.35], "O28": [5.69, 8.47, 7.73], "O29": [2.0, 4.46, 10.74], "O30": [10.07, 7.31, 3.68], "O31": [10.22, 8.28, 1.12], "O32": [10.16, 8.44, 8.23], "O33": [11.19, 0.52, 2.6], "O35": [7.39, 10.04, 10.67], "O36": [2.97, 7.94, 7.49], "O38": [8.6, 1.72, 3.91], "O39": [6.44, 9.28, 3.8], "O40": [2.87, 2.46, 0.55], "O41": [5.79, 5.58, 7.0], "O42": [5.57, 11.14, 6.57], "O43": [8.99, 7.77, 10.56], "O44": [7.19, 11.02, 1.67], "O45": [7.41, 8.32, 1.14], "O46": [5.0, 4.04, 1.48], "O47": [10.26, 10.57, 6.81], "O48": [1.04, 8.95, 9.09], "O49": [8.91, 2.98, 9.61], "O50": [11.47, 9.88, 4.35], "O51": [7.74, 6.98, 8.32], "O52": [1.12, 1.79, 2.51], "O53": [12.22, 10.36, 0.02], "O54": [4.08, 9.27, 5.48], "O55": [3.43, 5.56, 8.81], "O56": [8.94, 9.64, 2.95], "O59": [1.98, 2.73, 7.28], "O61": [6.48, 6.02, 0.56], "O62": [8.84, 8.93, 5.48], "O63": [5.82, 4.59, 4.43], "O64": [1.47, 4.47, 1.95], "O65": [11.57, 6.96, 9.93], "O66": [12.49, 0.88, 6.72], "O67": [0.49, 7.91, 11.53], "O68": [11.03, 5.59, 1.79], "Te69": [3.81, 4.44, 10.3], "Te70": [10.85, 2.01, 6.65], "Te71": [0.17, 0.14, 3.19], "Te72": [7.32, 2.88, 10.89], "Te73": [6.51, 11.12, 3.51], "Te74": [8.98, 10.3, 8.26], "Te75": [4.26, 9.61, 7.31], "Te76": [10.52, 2.36, 10.4], "Te77": [5.18, 5.83, 1.92], "Te78": [5.92, 11.24, 11.08], "Te79": [6.37, 1.03, 7.26], "Te80": [11.45, 7.37, 2.23], "Te81": [0.75, 4.18, 7.48], "Te82": [1.13, 11.31, 0.27], "Te83": [8.26, 8.1, 3.92], "Te84": [2.99, 8.19, 0.58], "Te85": [4.54, 2.17, 2.14], "Te86": [9.47, 4.37, 1.31], "Te87": [3.05, 1.44, 8.21], "Te88": [4.45, 4.81, 5.7], "Te89": [12.02, 8.78, 10.7], "Te90": [7.4, 3.17, 4.25], "Te91": [8.62, 9.79, 1.09], "Te92": [2.83, 7.93, 4.57], "Te93": [1.08, 2.96, 0.88], "Te94": [0.3, 11.02, 7.65], "Te95": [10.17, 5.28, 5.67], "Te96": [9.89, 6.74, 9.04], "Te97": [2.15, 7.21, 8.98], "Te99": [6.82, 7.13, 6.75], "Te100": [10.99, 9.02, 5.91], "Te101": [7.14, 7.98, 10.97], "Al102": [10.24, 1.81, 3.34]}}, {"charge": "−1", "unpaired_electrons": 0, "lowest_of_the_charges_tried_at_fermi_levels": "above 0.82 eV", "formation_energy_in_r2scan_ev": -3.93, "correction_included_in_hse06_ev": 0.22, "bonds_of_the_added_Al": "O at 1.72, O at 1.74, O at 1.76, O at 1.76 Å", "unpaired_electrons_tried_in_either_method": [0], "starts": {"HSE06": 1, "r²SCAN": 7}, "largest_force_ev_per_angstrom": 0.025, "relaxed_positions_of_atoms_that_moved_over_0.15_angstrom": {"O1": [10.78, 5.91, 7.37], "O3": [12.18, 3.43, 6.59], "O4": [8.46, 5.98, 5.65], "O5": [11.0, 3.91, 11.07], "O6": [0.25, 9.63, 6.32], "O7": [3.02, 10.32, 11.54], "O8": [7.2, 1.03, 10.24], "O9": [11.31, 1.94, 4.73], "O10": [3.04, 4.21, 3.98], "O11": [6.29, 1.74, 5.48], "O12": [10.52, 3.06, 2.08], "O13": [8.17, 2.56, 0.58], "O14": [8.24, 0.45, 7.12], "O15": [9.58, 3.55, 6.24], "O16": [2.3, -0.28, 7.12], "O17": [4.06, 2.86, 9.35], "O18": [11.58, 2.42, 8.82], "O19": [4.15, 6.45, 12.59], "O20": [0.95, 10.53, 2.13], "O21": [1.39, 6.48, 3.72], "O22": [1.61, 5.13, 6.18], "O23": [5.39, 1.74, 0.5], "O24": [4.91, 11.7, 2.94], "O25": [8.33, 4.4, 2.9], "O26": [6.49, 2.29, 2.88], "O27": [4.77, 11.58, 9.6], "O28": [5.62, 8.2, 7.81], "O29": [1.9, 4.49, 10.75], "O30": [10.02, 7.32, 3.68], "O31": [10.1, 8.21, 1.08], "O32": [10.11, 8.39, 8.16], "O33": [11.28, 0.5, 2.56], "O34": [3.49, 8.29, 3.0], "O36": [2.92, 7.83, 7.54], "O38": [8.73, 1.72, 3.84], "O39": [6.46, 9.34, 3.79], "O40": [2.85, 2.64, 0.54], "O41": [5.76, 5.43, 6.85], "O42": [5.73, 10.81, 6.81], "O43": [8.84, 8.02, 10.41], "O44": [7.23, 11.06, 1.61], "O47": [10.3, 10.54, 6.83], "O48": [1.05, 8.92, 9.12], "O49": [8.9, 2.85, 9.53], "O50": [11.49, 9.9, 4.37], "O51": [7.72, 6.74, 8.27], "O52": [1.18, 1.78, 2.49], "O53": [12.23, 10.39, 0.06], "O54": [4.05, 9.2, 5.58], "O55": [3.33, 5.44, 8.81], "O56": [8.93, 9.63, 2.89], "O59": [2.04, 2.69, 7.38], "O61": [6.47, 6.06, 0.45], "O62": [8.84, 8.94, 5.47], "O63": [5.58, 4.48, 4.24], "O64": [1.24, 4.5, 1.93], "O65": [11.5, 7.01, 9.97], "O66": [12.6, 0.81, 6.65], "O67": [0.43, 7.93, 11.55], "O68": [10.98, 5.59, 1.82], "Te69": [3.74, 4.41, 10.4], "Te70": [10.95, 1.94, 6.6], "Te71": [0.23, 0.14, 3.18], "Te72": [7.33, 2.85, 10.8], "Te73": [6.63, 11.17, 3.47], "Te74": [8.95, 10.27, 8.22], "Te75": [4.25, 9.44, 7.43], "Te76": [10.53, 2.24, 10.35], "Te77": [5.31, 5.83, 1.93], "Te78": [5.75, 11.33, 11.15], "Te79": [6.42, 0.93, 7.12], "Te80": [11.38, 7.37, 2.22], "Te81": [0.81, 4.11, 7.51], "Te82": [1.18, 11.26, 0.28], "Te83": [8.23, 8.12, 3.92], "Te84": [2.93, 8.05, 0.7], "Te85": [4.7, 2.22, 2.19], "Te86": [9.47, 4.34, 1.24], "Te88": [4.32, 4.73, 5.56], "Te89": [12.02, 8.8, 10.67], "Te90": [7.54, 3.16, 4.22], "Te91": [8.61, 9.75, 1.02], "Te92": [2.76, 7.94, 4.62], "Te93": [1.02, 2.96, 0.87], "Te94": [0.42, 10.99, 7.63], "Te95": [10.17, 5.26, 5.73], "Te96": [9.8, 6.77, 9.09], "Te97": [2.11, 7.07, 9.03], "Te98": [1.23, 4.65, 3.91], "Te99": [6.78, 6.99, 6.72], "Te100": [11.02, 9.0, 5.92], "Al102": [10.35, 1.81, 3.27]}}]}